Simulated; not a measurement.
{"series": "recombinative desorption, as the reaction changes (crystal: Si; face: (001)-2×1 with rebonded SB steps; cover of the other sites: none; site: the two atoms of the upper terrace's last dimer; site's atoms: Si and Ge)", "what_changes": "the reaction", "about": "These values are gathered from the members' own records, and the series may have further members that aren't given here. A pair of members is compared in the methods that have both. The methods disagree on it if two put it in opposite orders, each by more than any stated margin, and it's otherwise too close to tell if one is within that margin. Signs are counted likewise. A percentage is null where the mean size is within the margin. Agreement between methods doesn't show that they're right.", "quantities": [{"quantity": "the barrier from the lowest earlier minimum on the surface to the saddle, in eV", "methods_and_checks": ["Plane-wave PAW DFT on slabs in the DFT code, with no zero-point terms. A learned potential proposed the structures, r²SCAN+rVV10 converged them, and any other method is a single point on those. This sort of step missed our check against measurements. Against 6 measured barriers to the desorption of H₂ from Si, Ge and diamond, and of HCl and HBr from Ge, with zero-point terms added and the lowest of our mechanisms for each, r²SCAN+rVV10 was off by 0.33 eV on average (15% of their mean size), and too high in 4. On the same structures the error was 0.34 eV (15%) in HSE06-D3(BJ), 0.43 eV (19%) in rev-vdW-DF2, 0.49 eV (21%) in RPBE. Of 8 differences over 0.3 eV between those cases, r²SCAN+rVV10 had the right sign in 8, and was off by 0.63 eV (39%) on average. Most of the references rest on desorption peaks with an assumed prefactor, and are uncertain by about 15%. The largest misses, on diamond, are each for one mechanism. RPBE has no dispersion term, so can put a state that dispersion binds, as it does a large adsorbed molecule, far too high. The methods' agreement is therefore also counted without it."], "members": [{"member": "Br* + H* → HBr(g), at the two atoms of the upper terrace's last dimer (Si–Br and Ge–H)", "note": "The path rises with no saddle."}, {"member": "CH₃* + H* → CH₄(g), at the two atoms of the upper terrace's last dimer (Si–CH₃ and Ge–H)", "note": "Its own record lists a doubt.", "r²SCAN+rVV10": 2.49, "HSE06-D3(BJ)": 2.53, "rev-vdW-DF2": 2.27, "RPBE": 2.3}, {"member": "Cl* + H* → HCl(g), at the two atoms of the upper terrace's last dimer (Si–Cl and Ge–H)", "note": "The path rises with no saddle."}, {"member": "H* + H* → H₂(g), at the two atoms of the upper terrace's last dimer (Si–H and Ge–H)", "note": "Its own record lists a doubt.", "r²SCAN+rVV10": 2.17, "HSE06-D3(BJ)": 2.2, "rev-vdW-DF2": 1.94, "RPBE": 1.97}], "agreement": {"margin": 0.03, "all methods but RPBE": {"on_each_member's_sign": {"agree": 2, "disagree": 0}, "on_each_pair's_order": {"agree": 1, "disagree": 0}}, "all methods": {"on_each_member's_sign": {"agree": 2, "disagree": 0}, "on_each_pair's_order": {"agree": 1, "disagree": 0}}, "HSE06-D3(BJ) against r²SCAN+rVV10": {"on_each_member's_sign": {"agree": 2, "disagree": 0}, "on_each_pair's_order": {"agree": 1, "disagree": 0}, "mean_difference": 0.035, "mean_absolute_difference_as_percent_of_the_mean_size": 1.5, "mean_absolute_difference_in_changes_between_members_as_percent_of_their_mean_size": 3.1}, "rev-vdW-DF2 against r²SCAN+rVV10": {"on_each_member's_sign": {"agree": 2, "disagree": 0}, "on_each_pair's_order": {"agree": 1, "disagree": 0}, "mean_difference": -0.225, "mean_absolute_difference_as_percent_of_the_mean_size": 9.7, "mean_absolute_difference_in_changes_between_members_as_percent_of_their_mean_size": 3.1}, "RPBE against r²SCAN+rVV10": {"on_each_member's_sign": {"agree": 2, "disagree": 0}, "on_each_pair's_order": {"agree": 1, "disagree": 0}, "mean_difference": -0.195, "mean_absolute_difference_as_percent_of_the_mean_size": 8.4, "mean_absolute_difference_in_changes_between_members_as_percent_of_their_mean_size": 3.1}}}, {"quantity": "the largest rise on the whole way from the reactants to the products, any desorption included, in eV", "methods_and_checks": ["Plane-wave PAW DFT on slabs in the DFT code, with no zero-point terms. A learned potential proposed the structures, r²SCAN+rVV10 converged them, and any other method is a single point on those. This sort of step missed our check against measurements. Against 6 measured barriers to the desorption of H₂ from Si, Ge and diamond, and of HCl and HBr from Ge, with zero-point terms added and the lowest of our mechanisms for each, r²SCAN+rVV10 was off by 0.33 eV on average (15% of their mean size), and too high in 4. On the same structures the error was 0.34 eV (15%) in HSE06-D3(BJ), 0.43 eV (19%) in rev-vdW-DF2, 0.49 eV (21%) in RPBE. Of 8 differences over 0.3 eV between those cases, r²SCAN+rVV10 had the right sign in 8, and was off by 0.63 eV (39%) on average. Most of the references rest on desorption peaks with an assumed prefactor, and are uncertain by about 15%. The largest misses, on diamond, are each for one mechanism. RPBE has no dispersion term, so can put a state that dispersion binds, as it does a large adsorbed molecule, far too high. The methods' agreement is therefore also counted without it."], "members": [{"member": "Br* + H* → HBr(g), at the two atoms of the upper terrace's last dimer (Si–Br and Ge–H)", "note": "No saddle was found. Its own record lists a doubt.", "r²SCAN+rVV10": 2.46, "HSE06-D3(BJ)": 2.48, "rev-vdW-DF2": 2.13, "RPBE": 2.07}, {"member": "CH₃* + H* → CH₄(g), at the two atoms of the upper terrace's last dimer (Si–CH₃ and Ge–H)", "note": "Its own record lists a doubt.", "r²SCAN+rVV10": 2.49, "HSE06-D3(BJ)": 2.53, "rev-vdW-DF2": 2.27, "RPBE": 2.3}, {"member": "Cl* + H* → HCl(g), at the two atoms of the upper terrace's last dimer (Si–Cl and Ge–H)", "note": "No saddle was found. Its own record lists a doubt. In one of its states a bare dimer is flat, and the methods disagree on what that costs.", "r²SCAN+rVV10": 2.39, "HSE06-D3(BJ)": 2.38, "rev-vdW-DF2": 2.07, "RPBE": 1.79}, {"member": "H* + H* → H₂(g), at the two atoms of the upper terrace's last dimer (Si–H and Ge–H)", "note": "Its own record lists a doubt.", "r²SCAN+rVV10": 2.17, "HSE06-D3(BJ)": 2.2, "rev-vdW-DF2": 1.94, "RPBE": 1.97}], "agreement": {"margin": 0.03, "all methods but RPBE": {"on_each_member's_sign": {"agree": 4, "disagree": 0}, "on_each_pair's_order": {"agree": 5, "disagree": 0, "too_close_to_tell": 1}}, "all methods": {"on_each_member's_sign": {"agree": 4, "disagree": 0}, "on_each_pair's_order": {"agree": 4, "disagree": 1, "too_close_to_tell": 1}}, "HSE06-D3(BJ) against r²SCAN+rVV10": {"on_each_member's_sign": {"agree": 4, "disagree": 0}, "on_each_pair's_order": {"agree": 5, "disagree": 0, "too_close_to_tell": 1}, "mean_difference": 0.02, "mean_absolute_difference_as_percent_of_the_mean_size": 1.1, "mean_absolute_difference_in_changes_between_members_as_percent_of_their_mean_size": 15.5}, "rev-vdW-DF2 against r²SCAN+rVV10": {"on_each_member's_sign": {"agree": 4, "disagree": 0}, "on_each_pair's_order": {"agree": 5, "disagree": 0, "too_close_to_tell": 1}, "mean_difference": -0.275, "mean_absolute_difference_as_percent_of_the_mean_size": 11.6, "mean_absolute_difference_in_changes_between_members_as_percent_of_their_mean_size": 40.8}, "RPBE against r²SCAN+rVV10": {"on_each_member's_sign": {"agree": 4, "disagree": 0}, "on_each_pair's_order": {"agree": 4, "disagree": 1, "too_close_to_tell": 1}, "mean_difference": -0.345, "mean_absolute_difference_as_percent_of_the_mean_size": 14.5, "mean_absolute_difference_in_changes_between_members_as_percent_of_their_mean_size": 137.9}}}, {"quantity": "the reaction energy, in eV", "methods_and_checks": ["Plane-wave PAW DFT on slabs in the DFT code, with no zero-point terms. A learned potential proposed the structures, r²SCAN+rVV10 converged them, and any other method is a single point on those. This sort of step missed our check against measurements. Against 6 measured barriers to the desorption of H₂ from Si, Ge and diamond, and of HCl and HBr from Ge, with zero-point terms added and the lowest of our mechanisms for each, r²SCAN+rVV10 was off by 0.33 eV on average (15% of their mean size), and too high in 4. On the same structures the error was 0.34 eV (15%) in HSE06-D3(BJ), 0.43 eV (19%) in rev-vdW-DF2, 0.49 eV (21%) in RPBE. Of 8 differences over 0.3 eV between those cases, r²SCAN+rVV10 had the right sign in 8, and was off by 0.63 eV (39%) on average. Most of the references rest on desorption peaks with an assumed prefactor, and are uncertain by about 15%. The largest misses, on diamond, are each for one mechanism. RPBE has no dispersion term, so can put a state that dispersion binds, as it does a large adsorbed molecule, far too high. The methods' agreement is therefore also counted without it."], "members": [{"member": "Br* + H* → HBr(g), at the two atoms of the upper terrace's last dimer (Si–Br and Ge–H)", "note": "Its own record lists a doubt.", "r²SCAN+rVV10": 2.46, "HSE06-D3(BJ)": 2.48, "rev-vdW-DF2": 2.13, "RPBE": 1.84}, {"member": "CH₃* + H* → CH₄(g), at the two atoms of the upper terrace's last dimer (Si–CH₃ and Ge–H)", "note": "Its own record lists a doubt.", "r²SCAN+rVV10": 1.35, "HSE06-D3(BJ)": 1.36, "rev-vdW-DF2": 1.05, "RPBE": 0.75}, {"member": "Cl* + H* → HCl(g), at the two atoms of the upper terrace's last dimer (Si–Cl and Ge–H)", "note": "Its own record lists a doubt. In one of its states a bare dimer is flat, and the methods disagree on what that costs.", "r²SCAN+rVV10": 2.39, "HSE06-D3(BJ)": 2.38, "rev-vdW-DF2": 2.07, "RPBE": 1.79}, {"member": "H* + H* → H₂(g), at the two atoms of the upper terrace's last dimer (Si–H and Ge–H)", "note": "Its own record lists a doubt.", "r²SCAN+rVV10": 1.57, "HSE06-D3(BJ)": 1.59, "rev-vdW-DF2": 1.25, "RPBE": 1.13}], "agreement": {"margin": 0.03, "all methods but RPBE": {"on_each_member's_sign": {"agree": 4, "disagree": 0}, "on_each_pair's_order": {"agree": 6, "disagree": 0}}, "all methods": {"on_each_member's_sign": {"agree": 4, "disagree": 0}, "on_each_pair's_order": {"agree": 6, "disagree": 0}}, "HSE06-D3(BJ) against r²SCAN+rVV10": {"on_each_member's_sign": {"agree": 4, "disagree": 0}, "on_each_pair's_order": {"agree": 6, "disagree": 0}, "mean_difference": 0.01, "mean_absolute_difference_as_percent_of_the_mean_size": 0.8, "mean_absolute_difference_in_changes_between_members_as_percent_of_their_mean_size": 2.4}, "rev-vdW-DF2 against r²SCAN+rVV10": {"on_each_member's_sign": {"agree": 4, "disagree": 0}, "on_each_pair's_order": {"agree": 6, "disagree": 0}, "mean_difference": -0.318, "mean_absolute_difference_as_percent_of_the_mean_size": 16.3, "mean_absolute_difference_in_changes_between_members_as_percent_of_their_mean_size": 2.2}, "RPBE against r²SCAN+rVV10": {"on_each_member's_sign": {"agree": 4, "disagree": 0}, "on_each_pair's_order": {"agree": 6, "disagree": 0}, "mean_difference": -0.565, "mean_absolute_difference_as_percent_of_the_mean_size": 29.1, "mean_absolute_difference_in_changes_between_members_as_percent_of_their_mean_size": 13.0}}}]}